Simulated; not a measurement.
{"formula": "BaAu2Sn2", "space_group": "I4/mmm", "property": "Mössbauer parameters", "of": {"nucleus": "197Au"}, "method": {"name": "r²SCAN", "program": "dft", "known_error": "Those of linear gold(I) were 11 to 38% too small, and those of square-planar gold(III) up to 1.9 mm/s off, most of all where the measured one is near zero."}, "notes": ["Spin–orbit coupling is left out, which can move the gradients at and beside Au and Sn. In our tests it moved some heavy elements' by next to nothing, and Bi's in Bi₂Se₃ by over half.", "The line was fitted to shifts from −1.47 to +2.45 mm/s, so one outside that range may be further off."], "caution": "The crystal's structure or ground state is in some doubt; see the notes after the results.", "structure": {"cell": {"a": 4.75, "c": 11.743}, "sites": [["Ba", "2a", 0, 0, 0], ["Au", "4e", 0, 0, 0.381], ["Sn", "4d", 0, 0.5, 0.25]], "relaxed_in": "r²SCAN", "starting_structure": "a calculated one from the Open Quantum Materials Database"}, "values": {"sites": {"Au": {"isomer_shift_mm_per_s": null, "quadrupole_splitting_mm_per_s": -0.83, "Vzz_1e21_V_per_m2": -7.82, "asymmetry": 0, "Vzz_axis": "along c (towards a neighbouring Au)"}}}, "ground_state": {"method": "r²SCAN", "program": "dft", "energy_above_hull_meV_per_atom": 46, "magnetic_order": "none"}, "notes_on_the_results": {"notes": ["The parameters are for atoms at rest. Velocities are for the γ ray of 77.3 keV. The splitting has the sign of eQVzz, for the ground level's tabulated quadrupole moment Q of +547 mb (Stone, IAEA, INDC(NDS)-0833, 2021).", "At Au the isomer shift comes out as +3.48 mm/s.", "By Löwdin's projections in the DFT code, Au's d orbitals hold 9.64 electrons, and dxy + dx²−y² − (dxz + dyz)/2 − dz² is −0.04, with z along the axis of Vzz. These counts move charge from anions to cations, so they compare only between sites with like neighbours, and to about 0.03 electron. A positive imbalance makes Vzz more positive, but uneven p orbitals, which aren't counted, often outweigh it.", "The isomer shift is against a source in Pt, from the density at the nucleus by a straight line that is fitted to the measured shifts of 12 sites. It misses those by nearly a fifth of their range, so the shift isn't given as a value.", "The remaining notes are on the crystal's structure and ground state.", "The crystal lies 46 meV per atom above another structure of this formula, a measured one (COD 4338536) in space group P4/nmm."]}, "run_times": {"this_property": ["r²SCAN single point with electric field gradients (5 atoms, 3,087 k-points): 66 s on 4 vCPUs (Intel Xeon).", "r²SCAN single point with electric field gradients on a coarser k-mesh as a check (5 atoms, 1,600 k-points): 23 s on 4 vCPUs (Intel Xeon).", "r²SCAN single point (5 atoms, 864 k-points): 27 s on 4 vCPUs (Intel Xeon).", "Together these used 7.7 vCPU-minutes."]}}